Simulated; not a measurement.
{"formula": "HfTe5", "space_group": "Cmcm", "property": "surface energy and work function", "of": {"face": "(0 1 0)", "termination": "2 Te, with Te at 1.41 Å beneath it as cut"}, "method": {"name": "r²SCAN+rVV10 on a slab", "program": "dft", "known_error": "In our r²SCAN tests, work functions were 0.2 eV too low on average and up to 0.7 (37 faces of 16 crystals), and five elements' mean surface energies within 21% of measurement; compounds' are untested."}, "notes": ["The surface stress is rough: in our test on one face of a metal, it went from 0.8 to 1.9 N/m with the mesh and the thickness.", "Layers, chains or molecules can stay where the learned potential left them, with forces under the limit, so the outer atoms' moves are unsure.", "The cut breaks no bond between nearest neighbours.", "The slab is bare and stoichiometric. A learned potential (PET-OMat) chose its cut and starting positions, from which r²SCAN+rVV10 relaxed it. A reconstruction may have been missed, and no other thickness was tried.", "The values leave out spin–orbit coupling."], "caution": "The crystal's structure or ground state is in some doubt; see the notes after the results.", "values": {"surface_energy_J_per_m2": 0.14, "cleavage_energy_meV_per_A2": 17.2, "work_function_eV": 4.52, "tensile_surface_stress_averaged_over_directions_N_per_m": -0.1, "outer_atoms_move_out_from_slab_middle_A": {"Te": 0.0}}, "structure": {"cell": {"a": 3.997, "b": 14.734, "c": 13.708}, "sites": [["Hf", "4c", 0, 0.1839, 0.25], ["Te", "4c", 0, 0.8334, 0.25], ["Te", "8f", 0, 0.289, 0.0657], ["Te", "8f", 0, 0.4294, 0.6495]], "relaxed_in": "r²SCAN+rVV10", "starting_structure": "a measured one from the Crystallography Open Database", "slab": {"atoms": 24, "thickness_A": 14.7, "surface_cell": {"a": 4.0, "b": 13.71, "gamma": 90.0}}}, "ground_state": {"method": "r²SCAN+rVV10", "program": "dft", "energy_above_hull_meV_per_atom": 0, "magnetic_order": "none"}, "notes_on_the_results": {"notes": ["The remaining notes are on the crystal's structure and ground state.", "The ground state's bands, in r²SCAN+rVV10, touch or overlap only slightly, and that functional can close a real gap.", "Spin–orbit coupling takes the ground state's density of states at the Fermi level from 0.03 to 0.00 per eV per atom."]}, "run_times": {"this_property": ["The learned potential PET-OMat, first guess at the structure, which DFT may not use (12 atoms): 9 s on 4 vCPUs (Intel Xeon).", "The learned potential PET-OMat, screening and relaxations of candidate slabs, 3 runs (at most 112 atoms): from 80 s (1 face) to 7.0 min (13 faces) on 16 vCPUs (AMD EPYC), summing to 9.9 min.", "r²SCAN+rVV10 relaxation in a fixed cell, 4 runs (cell with vacuum): from 1.8 min (24 atoms, 30 k-points, 3 steps) to 72 min (48 atoms, 20 k-points, 16 steps) on 16 vCPUs (AMD EPYC), summing to 2.8 h.", "r²SCAN+rVV10 single point, 6 runs: from 51 s (12 atoms, 532 k-points) to 12 min (36 atoms, 28 k-points, cell with vacuum) on 16 vCPUs (AMD EPYC), summing to 26 min.", "r²SCAN+rVV10 single point (48 atoms, 28 k-points, cell with vacuum): 3.2 min on 32 vCPUs (AMD EPYC).", "r²SCAN+rVV10 single point with band energies (48 atoms, 28 k-points, bands at 15 k-points, cell with vacuum): 7.2 min on 32 vCPUs (AMD EPYC).", "r²SCAN+rVV10 single point with band energies (36 atoms, 28 k-points, bands at 14 k-points, cell with vacuum): 16 min on 16 vCPUs (AMD EPYC).", "Together these used 64 vCPU-hours.", "These runs were for 4 cuts of its faces together."]}}